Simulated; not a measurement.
{"formula": "TeCl4", "space_group": "C2/c", "property": "relaxed structure and ground state", "method": {"name": "r²SCAN+rVV10", "program": "dft", "spin_orbit_shift_from": {"band gap": "r²SCAN+rVV10+SOC", "formation energy": "r²SCAN+rVV10+SOC"}, "in_general": "The crystal is relaxed with density functional theory in a plane-wave PAW code, using r²SCAN+rVV10, with spin. That is r²SCAN, a meta-GGA functional, with the nonlocal rVV10 term for dispersion forces. DFT starts from a learned potential's guess (PET-MAD or PET-OMat) where that lies near the starting structure, and from the starting structure too where the guess goes far. A few collinear magnetic orders are tried wherever a moment survives, and the relaxation keeps the starting symmetry unless such an order lowers it. All this is at 0 K, for perfectly ordered crystals, without zero-point energy, spin–orbit coupling or a Hubbard U.", "caveats": ["The edges weren't searched for, so the gap with spin–orbit coupling may be narrower."]}, "structure": {"cell": {"a": 16.757, "b": 10.417, "c": 14.973, "beta": 116.8}, "sites": [["Te", "8f", 0.0011, 0.2309, 0.3925], ["Te", "8f", 0.1435, 0.4773, 0.821], ["Cl", "8f", 0.0002, 0.4899, 0.8804], ["Cl", "8f", -0.0002, 0.0065, 0.3769], ["Cl", "8f", 0.1131, 0.2412, 0.0583], ["Cl", "8f", 0.1183, 0.2388, 0.5549], ["Cl", "8f", 0.1346, 0.244, 0.3179], ["Cl", "8f", 0.133, 0.2517, 0.8124], ["Cl", "8f", 0.2468, 0.4917, 0.7557], ["Cl", "8f", 0.2484, 0.4828, 0.9906]], "relaxed_in": "r²SCAN+rVV10", "starting_structure": "a measured one from the Crystallography Open Database", "before_relaxation": {"space_group": "C2/c", "cell": {"a": 17.076, "b": 10.404, "c": 15.252, "beta": 116.82}, "sites": [["Te", "8f", 0.0026, 0.233, 0.3911], ["Te", "8f", 0.1421, 0.4726, 0.819], ["Cl", "8f", 0.0004, 0.4872, 0.8784], ["Cl", "8f", 0.0009, 0.0115, 0.3774], ["Cl", "8f", 0.1064, 0.2408, 0.0585], ["Cl", "8f", 0.1166, 0.2384, 0.5472], ["Cl", "8f", 0.1334, 0.2482, 0.3156], ["Cl", "8f", 0.1339, 0.2503, 0.8107], ["Cl", "8f", 0.2426, 0.4855, 0.7566], ["Cl", "8f", 0.2451, 0.4745, 0.9826]]}}, "values": {"volume_Å3_per_atom": 29.16, "density_g_per_cm3": 3.07, "formation_energy_eV_per_atom": -0.803, "cohesive_energy_eV_per_atom": 2.35, "band_gap_eV": 3.22, "least_direct_gap_eV": 3.29, "formation_energy_with_spin_orbit_eV_per_atom": -0.793, "band_gap_with_spin_orbit_eV": 3.04, "magnetic_order": "none"}, "measured": ["Measured at an unlisted temperature: a = 17.076 Å, b = 10.404 Å, c = 15.252 Å and β = 116.82° (Buss and Krebs, Inorganic Chemistry 10, 2795, 1971; COD 4344202). The relaxed volume is 3.5% smaller. In the measured cell, the relaxed fractional coordinates put every atom within 0.14 Å of its measured place."], "notes_on_the_results": {"notes": ["Relaxed TeCl₄: space group C2/c, 40 atoms in the primitive cell, 29.16 Å³ per atom, 3.07 g/cm³", "Neighbours: Te1 and Te2 have 6 Cl (3 at 2.34 to 2.36 and 3 at 2.89 to 2.94 Å) [TeCl₃ trigonal pyramid]. Cl1 and Cl5 have 3 Te at 2.89 to 2.94 Å. Cl2, Cl3, Cl4, Cl6, Cl7 and Cl8 have 1 Te at 2.34 to 2.36 Å.", "The strongest bonds, judged by their lengths, form separate Te₄Cl₁₆ groups, and the shortest contact between those is Cl–Cl at 3.58 Å.", "Formation energy: −0.803 eV per atom, from trigonal Te (space group P3_121) and Cl₂ molecules.", "Magnetism: no moments survive from a start with parallel spins.", "Band gap (r²SCAN+rVV10): 3.22 eV, indirect, from a point near k = (0.76, 0.05, −0.54) to the zone-boundary point k = (0.5, 0.5, 0). The least direct gap is 3.29 eV, at a point near k = (0, 0.44, 0). Here k is in the reciprocal axes of the conventional cell.", "Band gap in r²SCAN+rVV10, with spin–orbit coupling: 3.04 eV, against 3.22 eV without it. The edges weren't searched for, so the gap with it may be narrower. With it the least direct gap is 3.10 eV.", "In r²SCAN+rVV10 the coupling raises the formation energy by 0.010 eV per atom, to −0.793."]}, "run_times": {"this_calculation": ["The learned potential PET-MAD, first guess at the structure, which DFT may not use (40 atoms): 17 s on 4 vCPUs (AMD EPYC).", "r²SCAN+rVV10 single point, 2 runs (40 atoms): 7 s (9 k-points) and 16 s (15 k-points, spin-polarised) on 16 vCPUs (AMD EPYC).", "r²SCAN+rVV10 relaxation, 2 runs (40 atoms): 21 s (45 k-points, 2 steps) and 25 s (15 k-points, 8 steps) on 16 vCPUs (AMD EPYC).", "r²SCAN+rVV10 single point with band energies, 3 runs (40 atoms, 15 k-points): from 22 s (bands at 30 k-points) to 48 s (bands at 29 k-points) on 16 vCPUs, summing to 99 s.", "r²SCAN+rVV10+SOC single point with band energies (40 atoms, 9 k-points, bands at 12 k-points): 1.8 min on 16 vCPUs (Intel Xeon).", "Together these used 75 vCPU-minutes."]}}